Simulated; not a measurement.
{"formula": "MgFeRhPd", "space_group": "F-43m", "property": "optical response and colour of a metal", "method": {"name": "r²SCAN", "program": "dft", "known_error": "In our tests on 21 metals, its reflectance near 633 nm missed the measured one by 4 percentage points in the median, but by 19 to 28 in copper, TiN and AuAl₂, and in an earlier test by 38 in VN."}, "notes": ["The spectrum is that of independent particles, without local fields or spin–orbit coupling. The free electrons' damping isn't calculated, but taken as 0.1 eV. The transitions between bands are smeared by 0.1 eV, and their lifetimes, which would smooth peaks and dips, are left out.", "A reflectance is a flat surface's at normal incidence, and the colour is that of its mirror reflection in daylight. They and ε are means over polarisations. The film is free-standing and has that mean ε, and the sunlight is AM1.5G. The sphere is far smaller than the wavelength, and a value for a range is a mean over photon energy. The dip is the lowest clear local minimum from 390 to 750 nm, and its place is only rough.", "These are the figures of the magnetic order that is given, and can change much with that order. The plasma energy and colour can be far off if the moments are false.", "The lowest plasmon is taken as the first energy at which ε₁ rises through zero with an ε₂ under 2, or under 5 if that zero is sharp. The strongest peak of energy loss can lie far higher. Over 8 eV ε₁ often grazes zero, so the plasmon can be many eV wide, and another zero could have counted. Its energy hasn't been tested against measurement.", "The remaining notes are on the crystal's structure and ground state.", "r²SCAN puts the magnetic metals Cr, Fe and Co too low in energy beside many of their compounds, so one that has been made can seem unstable, most of all where that element is among its competing phases.", "r²SCAN can give a metal moments that are too large, or that the real one lacks, and can choose the wrong order."], "structure": {"cell": {"a": 6.109}, "sites": [["Mg", "4a", 0, 0, 0], ["Fe", "4b", 0.5, 0.5, 0.5], ["Rh", "4c", 0.25, 0.25, 0.25], ["Pd", "4d", 0.75, 0.75, 0.75]], "relaxed_in": "r²SCAN", "starting_structure": "a calculated one from the Alexandria database"}, "values": {"unscreened_plasma_energy_of_free_electrons_eV": 4.73, "lowest_plasmon_eV": 15.83, "interband_onset_eV": null, "reflectance_percent": {"450 nm": 57, "550 nm": 53, "633 nm": 55, "650 nm": 55}, "permittivity_at_633_nm": {"ε1": -0.11, "ε2": 21}, "dip_in_reflectance": {"wavelength_nm": 490, "reflectance_percent": 52}, "interband_ε2": {"0.5 eV": 32, "0.75 eV": 32, "1 eV": 28, "1.25 eV": 28, "1.5 eV": 25, "2 eV": 21, "3 eV": 17, "5 eV": 5.8}, "plasmonic_quality_−ε1/ε2_at_633_nm": 0.01, "colour_CIELAB": {"L*": 78, "a*": 3, "b*": -3, "C*": 4}, "sunlight_absorbed_by_an_opaque_piece_percent": 41, "daylight_through_a_10_nm_film_percent": 23, "absorption_of_a_small_sphere_in_water_um2_per_um3": {"400 to 700 nm": 13, "700 to 1350 nm": 5.4}, "mean_interband_ε2_from_800_to_2500_nm": 29}, "ground_state": {"method": "r²SCAN", "program": "dft", "energy_above_hull_meV_per_atom": 96, "magnetic_order": "ferromagnetic"}, "notes_on_the_results": {"notes": ["The mean ε₁ first rises through zero at 1.75 eV, but with an ε₂ of 22 that is too damped to count as a plasmon. The lowest zero that is sharp, or has little loss, is the plasmon at 15.83 eV.", "The mean ε₂ of the transitions between bands is already over 1 at 0.3 eV, the lowest energy that is looked at, so no onset is given. A clear window, in which it stays under 1 just above the plasmon, is looked for only where the plasmon lies under 5 eV.", "The absorption of a small sphere of it in water has no strong, clear peak between 0.5 and 5 eV, but rises to 86 μm² per μm³ by 5 eV. The sphere's plasmon needs ε₁ near −3.5 and a small ε₂."]}, "run_times": {"this_property": ["r²SCAN single point with independent-particle optics (4 atoms, 16×16×16 k-mesh, 68 bands, k·p interpolation between the k-points, spin-polarised): 2.6 min on 4 vCPUs (Intel Xeon)."]}}